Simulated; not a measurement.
{"formula": "La2SnO", "space_group": "P4/nmm", "property": "relaxed structure and formation energy", "method": {"name": "r²SCAN+rVV10", "program": "dft", "known_error": "On compounds with a large volume per atom in our tests, it missed measured formation enthalpies by 0.06 eV per atom and volumes by 1.7% on average. Its competing phases and elements may have used one too. Put on one zero, their energies agreed within 0.13 meV per atom in nine of ten, but about one magnetic run in fifty ended in another state."}, "notes": ["A learned potential took the relaxation's first steps, and DFT finished it. No distortion of lower symmetry was looked for, except any that an order of spins or orbitals brings, so the crystal may be unstable against one.", "The values with spin–orbit coupling rest on a further run, with no atom moved. All the others leave it out.", "The hull is built from a list of measured and predicted phases of these elements, in the same method. Most of those were relaxed by a learned potential and then loosely by DFT, which in a few left the potential's cell as it was.", "The states at the Fermi level are averaged over about 0.1 eV.", "A label such as La1 counts that element's sites, in the structure's order.", "The formation energy is relative to double hcp La, grey Sn and O₂ molecules.", "Our list of phases has no other structure of this formula, so none was compared."], "values": {"formation_energy_eV_per_atom": -2.116, "energy_above_hull_meV_per_atom": 0, "cohesive_energy_eV_per_atom": 5.81, "band_gap_eV": 0.0, "states_at_fermi_level_per_eV_per_atom": 0.27, "unenhanced_sommerfeld_coefficient_mJ_per_K2_per_mol_of_atoms": 0.64, "density_g_per_cm3": 6.51, "volume_Å3_per_atom": 26.32, "magnetic_order": "none", "formation_energy_with_spin_orbit_eV_per_atom": -2.12, "band_gap_with_spin_orbit_eV": 0.0, "states_at_fermi_level_with_spin_orbit_per_eV_per_atom": 0.27, "dimensions_of_bonding": 3, "is_polar": false, "nearest_neighbours_Å": {"La–O": 2.38, "La–Sn": 3.39}, "neighbours": {"La1": "4 O at 2.50 Å, 8 La (4 at 3.36 and 4 at 3.95 Å) and 4 Sn at 3.61 Å", "La2": "1 O at 2.38 Å, 5 Sn (4 at 3.39 and 1 at 3.44 Å) and 4 La at 3.95 Å", "Sn": "9 La (4 at 3.39, 1 at 3.44 and 4 at 3.61 Å)", "O": "5 La (1 at 2.38 and 4 at 2.50 Å) [OLa₅ square pyramid]"}, "lowest_mixture_of_other_formulas": [{"formula": "La4Sn3", "space_group": "I-43d", "share_of_atoms": 0.583, "formation_energy_eV_per_atom": -0.941, "structure_is_by_analogy": true}, {"formula": "La2O3", "space_group": "P-3m1", "share_of_atoms": 0.417, "formation_energy_eV_per_atom": -3.738, "structure_is_from": "the Materials Project"}], "energy_above_that_mixture_meV_per_atom": -10}, "structure": {"origin_choice": 2, "cell": {"a": 4.753, "c": 9.318}, "sites": [["La", "2a", 0.75, 0.25, 0], ["La", "2c", 0.25, 0.25, 0.3387], ["Sn", "2c", 0.25, 0.25, 0.7082], ["O", "2c", 0.25, 0.25, 0.0832]], "relaxed_in": "r²SCAN+rVV10", "before_relaxation": {"source": "a calculated one, made by putting other elements into a structure from the Materials Project or the Crystallography Open Database and relaxing it with the learned potential PET-OMat", "space_group": "P4/nmm", "origin_choice": 2, "cell": {"a": 4.782, "c": 9.367}, "sites": [["La", "2a", 0.75, 0.25, 0], ["La", "2c", 0.25, 0.25, 0.3369], ["Sn", "2c", 0.25, 0.25, 0.7063], ["O", "2c", 0.25, 0.25, 0.0813]]}}, "notes_on_the_results": {"notes": ["The relaxed crystal is itself among the listed phases, one from Alexandria.", "No lower state came from starting with parallel spins.", "It has no gap, as the valence and conduction bands overlap, by at least 0.44 eV.", "With spin–orbit coupling it has no gap, as the valence and conduction bands overlap by at least 0.41 eV. Without it there is none, as they overlap by at least 0.44 eV. The two overlaps come from different k-points, so a change in them needn't all be the coupling's."]}, "run_times": {"relaxation_and_ground_state": ["The learned potential PET-MAD, first guess at the structure, which DFT may not use (8 atoms): 20 s on 4 vCPUs (AMD EPYC).", "r²SCAN+rVV10 single point, 5 runs (8 atoms): from 9 s (144 k-points, light settings) to 15 s (432 k-points) on 4 vCPUs (AMD EPYC), summing to 63 s.", "r²SCAN+rVV10 relaxation (8 atoms, 192 k-points, 5 steps): 9 s on 16 vCPUs (AMD EPYC).", "r²SCAN+rVV10 single point with band energies, 2 runs (8 atoms, 192 k-points): 8 s (bands at 121 k-points) and 10 s (bands at 339 k-points) on 16 vCPUs (AMD EPYC).", "r²SCAN+rVV10 single point with band energies, 2 runs (8 atoms, 192 k-points): 11 s (bands at 20 k-points) and 13 s (bands at 25 k-points) on 4 vCPUs (AMD EPYC).", "r²SCAN+rVV10 single point with density of states (8 atoms, 108 k-points, 864-point k-mesh for the density of states): 6 s on 16 vCPUs (AMD EPYC).", "r²SCAN+rVV10+SOC single point with density of states (8 atoms, 108 k-points, 864-point k-mesh for the density of states): 20 s on 16 vCPUs (AMD EPYC).", "r²SCAN+rVV10+SOC single point with band energies (8 atoms, 108 k-points, bands at 13 k-points): 11 s on 16 vCPUs (AMD EPYC).", "Together these used 24 vCPU-minutes."]}}